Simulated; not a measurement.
{"step": "Si2H6* → 2 SiH3*", "covered_by": "Cl*, 6 in the cell, or 5.7 a nm²", "face": "δ-Ni₂Si(100)", "about": "Part of a network of reactions for the thermal atomic layer deposition of Ni2Si on itself. The slab was cut from the crystal at rev-vdW-DF2's lattice (a = 5.016, b = 3.715, c = 7.040 Å), and is 6.9 Å thick, with its lowest 44% of atoms held and Ni outermost. In rev-vdW-DF2 it had the lowest surface energy, by only 1 to 3%, of 57 endings of 9 low-index faces that aren't polar, each in its smallest cell, at chemical potentials midway between those of the film's equilibria with its two neighbouring solids. In rev-vdW-DF2's tests of this slab with Cl, CO and an adatom, a finer k-mesh than the energies' moved an energy of adsorption by up to 0.007 eV (0.5%), a wider cell (where the site was the same) by 0.009 eV (0.7%), and more held layers by 0.07 eV (5.0%), where the percentages are of those energies' mean size. The film is taken to be this form of the crystal, though it may grow in another, or be amorphous.", "method": "Plane-wave PAW DFT in our DFT code. rev-vdW-DF2 made the structures and vibrations, from starts that learned potentials proposed, and r²SCAN+rVV10, optB88-vdW and RPBE are single points on those structures. optB88-vdW is close kin to rev-vdW-DF2, so their agreement shows little. RPBE has no dispersion, so it binds large fragments too weakly, to the slab and to each other. A star marks what is adsorbed. Energies are electronic, with no zero-point energy unless they say so. PET-MAD ran with D3 dispersion. The slab is Ni48Si24, with its lowest 32 atoms held, in a cell of 1.05 nm² by 22.5 Å, with a dipole correction. Its k-mesh is 2×2 shifted for structures and 3×3 for energies, which are extrapolated from a Gaussian smearing of 0.2 eV. Each energy had a search for lower electronic states. rev-vdW-DF2's also tested for a magnet, and the other methods have spin only where it found one. In a bond or a structure the slab's atoms are marked (s) and the layer's (l), and z is from the slab's highest atom under the layer alone. Atoms count as bonded within 1.22 times the sum of their covalent radii plus 0.1 Å, and hollows of different stacking aren't told apart. Wavenumbers are with the slab held still, so by the reduced mass the stretch of a bond to one of its atoms is too low, by up to about half where that atom is much the lighter. The layer is held still too, so the stretch of a heavy atom's bond to one of its light atoms can be several times too low. The layer's copies are spectators, and whatever the equation names is added to them. Every structure has that same count, which stay whole on the slab but are arranged anew, and its energy is taken against the layer alone, as its own search arranged it, which needn't be the lowest way. What is added can squeeze the spectators into the rest of a small cell, which can cost more than on a wide face at this coverage. Only a metal atom that is added, bare or in a complex, may bond to spectators, and not if one of its ligands is their like. Any other bond to one counts as another species, and so as another step. Whether such a layer would form, or last at a process's temperature, isn't tested here. Each reactant and product is at its lowest found, in a cell of its own with the whole layer. But Si2H6* was sought by landing the free molecule, so a lower form may lie behind a barrier. A path may pass through such a form, and the values still count from the given one.", "the_layer_alone_in_rev-vdW-DF2": {"copies_by_their_bonds": {"Cl to 2 Ni": 4, "Cl to 1 Ni and 1 Si": 2}}, "search": "The learned potential PET-MAD began 18 scans and 40 guesses with the bonds half made, tried tops in 64 further arrangements of the spectators, and refined the lowest. A further search put DFT's top on the clean face among the spectators. DFT tried only the lowest few paths, and a lower one may exist. Moves between sites, of the spectators too, are taken to be faster than the step.", "known_errors": ["Against 15 barriers of small molecules on Ru, Rh, Ir and NiAl, derived from measurements (three are those of functionals that match molecular beams, one of them RPBE), the mean absolute error was 0.41 eV (46% of the mean size) in rev-vdW-DF2, 0.50 (55%) in r²SCAN+rVV10, 0.35 (39%) in optB88-vdW and 0.16 (18%) in RPBE. On average rev-vdW-DF2 put the 7 from the gas 0.56 eV (77%) too low, the 5 splittings on the surface 0.29 eV (31%) too low and the 3 recombinations 0.28 eV (22%) too high. In rev-vdW-DF2, 29 differences between them of over 0.2 eV (0.87 on average) were 58% off, and 86% had the right sign. So rev-vdW-DF2 missed our pass mark (0.2 eV and 25%, with differences under 50% off and 85% right in sign). RPBE met it. Trends between faces are barely tested. No measured case had a halogen, a precursor or a large ligand, or was on Mo or a silicide.", "That check is of clean faces. Among spectators only two values were checked, water's binding among O on Ru and CO's barrier to burning among O on Rh (with 0.44 of a layer, against the measured 0.5), and the mean absolute error was 0.18 eV (20% of the mean size) in rev-vdW-DF2, 0.33 (37%) in r²SCAN+rVV10, 0.18 (21%) in optB88-vdW and 0.27 (30%) in RPBE. These are too few for a pass.", "A lower arrangement may exist. A fragment that is no step's reactant has seldom had such a start.", "Of 161 random states and tops on covered faces, a search twice as long from another seed found one lower by over 0.1 eV for 29 (18%), by 1.12 eV at most, and only a higher one for 25. It found one for 1 of the 2 that had none.", "In 14 random cases with no spin in the narrower cells, VASP's r²SCAN+rVV10 gave the saddles' heights over their two ends within 0.008 eV of this program's on average (1.0% of their mean size), and 0.04 eV at worst."], "outcome": "The top is a saddle that was converged on DFT's forces, with a negative curvature along its mode. DFT relaxations from its two sides gave the structures before and after it. Those could stop at 0.05 eV/Å, so either may be a shelf and no true minimum.", "top_above_the_reactants_eV": {"covered": {"r²SCAN+rVV10": 0.9, "optB88-vdW": 1.18, "RPBE": 1.46}, "clean": {"r²SCAN+rVV10": 0.95, "optB88-vdW": 0.67, "RPBE": 0.83}}, "top_above_the_free_molecule_eV": {"covered": {"r²SCAN+rVV10": -0.93, "optB88-vdW": -0.28, "RPBE": 0.97, "signs": "differ, but only by RPBE's"}, "clean": {"r²SCAN+rVV10": -2.49, "optB88-vdW": -2.04, "RPBE": -1.23}}, "top_above_the_products_eV": {"covered": {"r²SCAN+rVV10": 2.3, "optB88-vdW": 2.28, "RPBE": 2.22}, "clean": {"r²SCAN+rVV10": 2.02, "optB88-vdW": 1.37, "RPBE": 1.49}}, "reaction_energy_eV": {"covered": {"rev-vdW-DF2": -1.2, "r²SCAN+rVV10": -1.41, "optB88-vdW": -1.1, "RPBE": -0.76, "range": "0.65 eV, 58% of their mean size (0.31 eV without RPBE)", "signs": "agree"}, "clean": {"rev-vdW-DF2": -0.85, "r²SCAN+rVV10": -1.06, "optB88-vdW": -0.7, "RPBE": -0.66}}, "rise_of_the_top_from_the_clean_face_eV": {"r²SCAN+rVV10": 1.57, "optB88-vdW": 1.76, "RPBE": 2.2, "signs": "agree"}, "entrance": "PET-MAD pressed the molecule through the layer onto the slab and lifted it off in several ways, and DFT relaxed only the highest point of the lowest one or two, with the height of its centre held and springs that keep its bonds from stretching far, which can raise it. A point whose layer then moved by over 0.8 Å is passed over, so the easiest way in may be lower. It lay 3.6 Å from the slab, and at -0.28 eV against the free molecule in rev-vdW-DF2. So no clear barrier over the gas was seen, but the potential may hide one further in. The layer moved by up to 0.3 Å in that relaxation, so a point further in may lie higher.", "rates": {"about": "By transition-state theory, at kT/h over the highest in free energy of the top and the two sides, with no tunnelling, diffusion or count of equivalent paths. Where two fragments meet, a constant is per site, and is to be multiplied by both coverages. The adsorbate's atoms vibrate harmonically on a rigid slab, with imaginary modes and those under 50 cm⁻¹ raised to that, which understates the entropy of what is loosely bound. They leave out the layer's own vibrations and the entropy of its arrangements.", "°C": [200, 300, 400], "forward": {"rev-vdW-DF2_zero_point_change_to_the_top_eV": -0.05, "rev-vdW-DF2_prefactor_over_the_top_at_300_°C_per_s": "1.1e+12", "log10_rate_constant_per_s": {"rev-vdW-DF2": [3.5, 4.8], "r²SCAN+rVV10": [2.9, 4.5, 5.7], "optB88-vdW": [0.0, 2.1, 3.6], "RPBE": [-3.1, -0.4, 1.4], "range_without_RPBE": [2.9, 2.4, 2.1]}}, "backward": {"rev-vdW-DF2_zero_point_change_to_the_top_eV": -0.05, "rev-vdW-DF2_prefactor_over_the_top_at_300_°C_per_s": "6.1e+12", "log10_rate_constant_per_s": {"rev-vdW-DF2": [-10.2, -6.2, -3.4], "r²SCAN+rVV10": [-11.2, -7.0, -4.0], "optB88-vdW": [-10.9, -6.7, -3.8], "RPBE": [-10.4, -6.3, -3.4], "range": [1.0, 0.8, 0.6], "range_without_RPBE": [1.0, 0.8, 0.6]}}, "from_the_gas": {"about": "Of an ideal gas that is trapped at every collision, and then either leaves or takes this step, on 15 sites a nm². It assumes a free way to where the path begins, which may be a ready hole in the layer, so the real chance may be orders of magnitude lower.", "collisions_per_site_and_s_at_10_Pa": [10000.0, 9300.0, 8600.0], "log10_chance_per_collision_if_the_way_in_is_free": {"rev-vdW-DF2": [-0.1, -0.5, -1.0], "r²SCAN+rVV10": [0.0, 0.0, 0.0], "optB88-vdW": [-1.9, -2.4, -2.7], "RPBE": [-15.3, -13.4, -12.0], "range": [15.3, 13.4, 12.0], "range_without_RPBE": [1.9, 2.4, 2.7]}}}, "in_rev-vdW-DF2": {"apart": {"Si2H6*": "Si to 2 Ni; H to 1 Ni (×2)", "SiH3*": "Si to 2 Ni; H to 1 Ni"}, "along_the_path": {"before": {"eV_against_the_top_on_the_structures_mesh": -0.54, "parting_Si1–Si5_Å": 2.38, "bonded": "Si to 2 Ni (×2); H to 1 Ni (×4)"}, "top": {"eV_against_the_top_on_the_structures_mesh": 0.0, "parting_Si1–Si5_Å": 3.35, "bonded": "Si to 2 Ni and 1 Si (×2); H to 1 Ni (×2)"}, "after": {"eV_against_the_top_on_the_structures_mesh": -1.28, "parting_Si1–Si5_Å": 4.22, "bonded": "Si to 2 Ni (×2); H to 1 Ni (×2)"}}, "at_the_top": {"bonds_to_the_slab_Å": {"Si1–Ni(s)": [2.27, 2.27], "Si1–Si(s)": [2.57], "H4–Ni(s)": [1.67], "Si5–Ni(s)": [2.27, 2.27], "Si5–Si(s)": [2.57], "H8–Ni(s)": [1.67]}, "own_bonds_Å": {"Si1–H2": 1.48, "Si1–H3": 1.55, "Si1–H4": 1.59, "Si5–H6": 1.48, "Si5–H7": 1.55, "Si5–H8": 1.59}, "bader_charge_e": 0.27, "bader_charges_e": {"Si1": 1.81, "H2": -0.61, "H3": -0.55, "H4": -0.52, "Si5": 1.81, "H6": -0.61, "H7": -0.55, "H8": -0.52}, "work_function_eV": {"the_layer_alone": 5.86, "with_it": 5.15}, "wavenumbers_cm-1": "52i 103 151 180 213 258 353 376 454 477 546 562 749 754 820 833 1103 1110 1677 1677 1817 1824 2185 2201", "to_the_nearest_spectators_Å": ["H4–Cl(l) 2.66", "H8–Cl(l) 2.66", "Si1–Cl(l) 3.61"], "structure_Å": "Si1 0.00 0.00 1.43; H2 0.62 -0.07 2.78; H3 -1.55 0.01 1.54; H4 0.23 1.46 0.85; Si5 2.43 -2.30 1.43; H6 2.33 -1.68 2.78; H7 2.52 -3.85 1.55; H8 3.88 -2.00 0.85; Si(s) 0.87 -1.52 -0.45; Ni(s) 0.44 0.77 -0.66; Ni(s) -1.46 -1.03 0.04; Ni(s) 3.18 -1.82 -0.65; Ni(s) 1.47 -3.81 0.04; Cl(l) 2.47 2.76 1.43; Cl(l) 5.06 0.32 1.43; Cl(l) -2.56 -2.55 1.40"}}, "doubts": ["Some of these results are doubtful; see the notes after them."], "notes_on_the_results": {"doubts": ["On PET-MAD 9 of 56 starts of Si2H6* broke up, so it may split where it reaches the slab, as most of those starts put it in a ready hole in the layer. Its state is only the lowest that stayed whole.", "On PET-MAD 20 of 40 starts of Si2H6* on the clean face broke up, so it may split as it lands. Its state is only the lowest that stayed whole."]}, "run_times": ["a search for a fragment's layers with the learned potential PET-MAD (86 atoms): 2,637 s on 16 vCPUs (AMD EPYC).", "anneals by molecular dynamics, and relaxations with a learned potential, and not DFT (78 atoms): 63 s on one shared H100.", "relaxations with a learned potential, and not DFT (78 atoms): 1 s on one shared H100.", "rev-vdW-DF2 relaxation of a slab in our DFT code, 5 runs (78 atoms): 54 to 80 s each on 16 vCPUs (AMD EPYC).", "rev-vdW-DF2 single point on a slab in our DFT code, with a search for lower electronic states, 3 runs (78 to 86 atoms): 32 to 349 s each on 16 vCPUs (AMD EPYC, Intel Xeon).", "a search for a fragment's poses with the learned potential PET-MAD (80 atoms): 359 s on 16 vCPUs (AMD EPYC).", "a search for a step's saddles with the learned potential PET-MAD, 3 runs (80 to 86 atoms): 618 to 2,425 s each on 16 vCPUs (AMD EPYC, Intel Xeon).", "a search for a fragment's poses among spectators with the learned potential PET-MAD (86 atoms): 772 s on 16 vCPUs (Intel Xeon).", "rev-vdW-DF2 search for a saddle and its ends in our DFT code, with the learned potential PET-MAD choosing the steps (86 atoms): 740 s on 16 vCPUs (AMD EPYC).", "r²SCAN+rVV10 single point on a slab in our DFT code, with a search for lower electronic states, 2 runs (78 to 86 atoms): 163 to 183 s each on 16 vCPUs (AMD EPYC).", "optB88-vdW single point on a slab in our DFT code, with a search for lower electronic states, 2 runs (78 to 86 atoms): 41 to 69 s each on 16 vCPUs (AMD EPYC, Intel Xeon).", "RPBE single point on a slab in our DFT code, with a search for lower electronic states, 2 runs (78 to 86 atoms): 31 to 54 s each on 16 vCPUs (AMD EPYC).", "rev-vdW-DF2 force constants of an adsorbate by finite differences in our DFT code, 2 runs (86 atoms): 325 to 345 s each on 16 vCPUs (AMD EPYC, Intel Xeon)."]}